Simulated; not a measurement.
{"formula": "RbKUCl6", "space_group": "P-31c", "property": "electric field gradients and quadrupole couplings", "method": {"name": "r²SCAN+U (U = 1 eV on uranium)", "program": "dft", "known_error": "In our tests on 74 crystals, none a known magnet or with a U, 83 quadrupole couplings lay typically 10% from the measured ones, but small ones can be far off, and in four salts with nearly degenerate d orbitals Fe's Mössbauer splittings were mostly 1.6 to 3 times too large."}, "notes": ["The gradients are for atoms at rest. Vzz is the tensor's principal value of largest size. A coupling is the size of eQVzz/h, for the isotope's tabulated quadrupole moment Q (Stone, IAEA, INDC(NDS)-0833, 2021).", "Spin–orbit coupling is left out, which can move the gradients at and beside U. In our tests it moved some heavy elements' by next to nothing, and Bi's in Bi₂Se₃ by over half.", "The gradients are those of the magnetic state, whose order, uneven filling of the orbitals or slight distortion can give a site a gradient or an asymmetry that the structure's symmetry forbids. Where it makes a site's atoms differ, the largest is given. An NQR line leaves out the hyperfine field of that order, which would split it.", "The remaining notes are on the crystal's structure and ground state.", "The ground state's moments on uranium are the spins alone, without the orbital moments that spin–orbit coupling brings. The real moments on uranium, and their order, may be quite different, or they may vanish.", "In our tests on UO₂, CeO₂ and CeF₃, the gap in r²SCAN+U was about 1 to 3 eV too narrow (against the measured gaps in Chen and Kaltsoyannis, J. Phys. Chem. C 126, 11426, 2022; Lukens et al., Chemical Science, 2023; and Itoh et al., Journal of Luminescence, 2009).", "With spin–orbit coupling a gap in r²SCAN+U is usually too narrow, so it needn't be nearer the real one than the gap without.", "r²SCAN+U can choose the wrong magnetic order, or give one to a crystal that really has none."], "caution": "The crystal's structure or ground state is in some doubt; see the notes after the results.", "structure": {"cell": {"a": 7.698, "c": 12.971}, "sites": [["Rb", "2b", 0, 0, 0], ["K", "2c", "1/3", "2/3", 0.25], ["U", "2d", "2/3", "1/3", 0.25], ["Cl", "12i", 0.0486, 0.3904, 0.6329]], "relaxed_in": "r²SCAN+U (U = 1 eV on uranium)", "starting_structure": "a calculated one from the Alexandria database"}, "values": {"sites": {"Rb": {"Vzz_1e21_V_per_m2": 1.2, "asymmetry": 0.0, "isotope": "87Rb", "quadrupole_coupling_size_MHz": 3.86, "highest_NQR_line_MHz": 1.93}, "K": {"Vzz_1e21_V_per_m2": 0.79, "asymmetry": 0.0, "isotope": "39K", "quadrupole_coupling_size_MHz": 1.16, "highest_NQR_line_MHz": 0.578}, "U": {"Vzz_1e21_V_per_m2": null}, "Cl": {"Vzz_1e21_V_per_m2": 4.1, "asymmetry": 0.34, "Vzz_axis": "towards a neighbouring U", "isotope": "35Cl", "quadrupole_coupling_size_MHz": 8.09, "highest_NQR_line_MHz": 4.12}}}, "ground_state": {"method": "r²SCAN+U", "program": "dft", "energy_above_hull_meV_per_atom": 16, "magnetic_order": "ferromagnetic", "kind_of_order_is_decided_in_this_method": false}, "notes_on_the_results": {"notes": ["In 10²¹ V/m², Vzz comes out as +10.3 (asymmetry 0.00) at U. That isn't given as a value, since the f shell may be partly filled, and this calculation can't be relied on for which of its orbitals are filled.", "By Löwdin's projections, Cl's p orbital along the axis of Vzz holds 1.76 electrons, and the two across it 1.87 each on average. These counts move charge from anions to cations, so they compare only between sites with like neighbours, and to about 0.03 electron. In our tests an imbalance of under 0.2 electron followed the gradient poorly.", "The remaining notes are on the crystal's structure and ground state.", "The magnetic order is undecided, since the lowest states are too close to rank with confidence. The spins lie 7.7 Å or more apart and hardly couple, so they would be paramagnetic at all but the lowest temperatures.", "The electrons with a U may settle in several states, and this is the lowest that a search found in this cell."]}, "run_times": {"this_property": ["r²SCAN+U single point with electric field gradients (18 atoms, 75 k-points, spin-polarised): 17 s on 16 vCPUs (AMD EPYC).", "r²SCAN+U single point (18 atoms, 75 k-points, spin-polarised): 35 s on 16 vCPUs (Intel Xeon).", "Together these used 14 vCPU-minutes."]}}